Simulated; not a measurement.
{"formula": "V3Mn2Ru", "space_group": "P4/mmm", "property": "surface energy and work function", "of": {"face": "(0 0 1)", "terminations": ["V, with Mn at 1.50 Å, V at 2.97 Å and Mn at 4.45 Å beneath it as cut", "Ru, with V at 1.52 Å beneath it as cut"]}, "method": {"name": "r²SCAN on a slab", "program": "dft", "known_error": "In our r²SCAN tests on four faces of Fe and Ni, work functions were 0.25 to 1.0 eV too low, and Fe's mean surface energy matched measurement; other magnets' are untested."}, "notes": ["The slab was started in the crystal's magnetic order, and no other was tried at the face.", "The surface stress is rough: in our test on one face of a metal, it went from 0.8 to 1.9 N/m with the mesh and the thickness.", "The moments are sizes, for each element's outermost atoms, however deep those lie. Each is within a sphere whose radius is about 0.4 of its atom's shortest bond, so a change in that bond at the face changes the value by that alone.", "The cut breaks 44.8 V–Ru (2.60 Å), 11.2 Mn–Ru (3.02 Å) and 11.2 V–V (3.04 Å) bonds per nm², for the two new faces together.", "The slab's two sides differ, so its energy and stress are their means, and any pair of numbers is in the order of the terminations.", "The slab is bare and stoichiometric. A learned potential (PET-OMat) chose its cut and starting positions, from which r²SCAN relaxed it, with its middle held. A reconstruction may have been missed, and no other thickness was tried.", "The remaining notes are on the crystal's structure and ground state.", "r²SCAN can give a metal moments that are too large, or that the real one lacks, and can choose the wrong order.", "r²SCAN's large moments on V made several metals' volumes over 5% too large in our tests."], "structure": {"cell": {"a": 2.988, "c": 8.986}, "sites": [["V", "1a", 0, 0, 0], ["V", "2g", 0, 0, 0.3306], ["Mn", "2h", 0.5, 0.5, 0.1642], ["Ru", "1d", 0.5, 0.5, 0.5]], "relaxed_in": "r²SCAN", "starting_structure": "a calculated one from the Open Quantum Materials Database", "slab": {"atoms": 12, "thickness_A": 18.0, "surface_cell": {"a": 2.99, "b": 2.99, "gamma": 90.0}}}, "values": {"mean_surface_energy_J_per_m2": 2.72, "work_function_eV": [3.33, 4.14], "mean_tensile_surface_stress_averaged_over_directions_N_per_m": 2.1, "outer_atoms_move_out_from_slab_middle_A": [{"V": -0.04}, {"Ru": -0.26}], "moment_within_spheres_of_topmost_atoms_μB": [{"V": 2.44, "Mn": 2.74, "Ru": 0.5}, {"V": 0.93, "Mn": 2.77, "Ru": 0.33}], "their_moment_within_spheres_in_the_crystal_μB": [{"V": 1.57, "Mn": 2.79, "Ru": 0.52}, {"V": 1.57, "Mn": 2.79, "Ru": 0.52}]}, "ground_state": {"method": "r²SCAN", "program": "dft", "energy_above_hull_meV_per_atom": 17, "magnetic_order": "ferrimagnetic"}, "notes_on_the_results": {"notes": ["Another cut of this face gives 3.0 J/m²."]}, "run_times": {"this_property": ["The learned potential PET-OMat, first guess at the structure, which DFT may not use (6 atoms): 12 s on 4 vCPUs (Intel Xeon).", "The learned potential PET-OMat, screening and relaxations of candidate slabs, 3 runs (at most 96 atoms): from 27 s (1 face) to 3.9 min (14 faces) on 16 vCPUs (AMD EPYC), summing to 5.4 min.", "r²SCAN relaxation in a fixed cell, 4 runs (spin-polarised, cell with vacuum): from 50 s (12 atoms, 169 k-points, 5 steps) to 5.5 min (48 atoms, 39 k-points, 6 steps) on 16 vCPUs, summing to 9.8 min.", "r²SCAN relaxation in a fixed cell (24 atoms, 81 k-points, spin-polarised, cell with vacuum, 4 steps): 4 s on one H100 GPU.", "r²SCAN single point, 4 runs (spin-polarised): from 2.1 min (24 atoms, 169 k-points, cell with vacuum) to 4.7 min (6 atoms, 2,945 k-points) on 4 vCPUs, summing to 14 min.", "r²SCAN single point, 6 runs (spin-polarised): from 21 s (6 atoms, 2,888 k-points) to 2.6 min (24 atoms, 133 k-points, cell with vacuum) on 16 vCPUs, summing to 6.9 min.", "Together these used 6.8 vCPU-hours and 4 s of an H100.", "These runs were for 5 cuts of its faces together."]}}